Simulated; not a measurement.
{"formula": "Zr2TiNi4As4", "space_group": "Pm", "property": "electric field gradients and quadrupole couplings", "method": {"name": "r²SCAN", "program": "our DFT code", "known_error": "In our tests on 74 crystals, 83 quadrupole couplings of various elements lay typically 10% from the measured ones, and within 25% four times in five, though small ones can be far off."}, "notes": ["The gradients are for atoms at rest. Vzz is the tensor's principal value of largest size. A coupling is the size of eQVzz/h, for the isotope's tabulated quadrupole moment Q (Stone, IAEA, INDC(NDS)-0833, 2021). A site's number counts its element's sites in the structure's order.", "The gradient at Ni1, Ni2, Ni3 and Ni4 is less sure than the known error says. In our repeats of gradients over 0.3 × 10²¹ V/m² that passed our other checks, our DFT code's and VASP's sizes differed by over a quarter at 17 of 48 sites of Ni and 12 of 44 of Ir, against 4% of all others."], "caution": "Some of these results are doubtful; see the notes after them.", "structure": {"cell": {"a": 6.419, "b": 3.76, "c": 7.121, "beta": 90.02}, "sites": [["Zr", "1a", 0, 0, 0], ["Zr", "1a", 0.4951, 0, 0.1456], ["Ti", "1b", 0.5428, 0.5, 0.5184], ["Ni", "1a", 0.4056, 0, 0.7639], ["Ni", "1a", 0.8884, 0, 0.3856], ["Ni", "1b", 0.1729, 0.5, 0.2718], ["Ni", "1b", 0.6594, 0.5, 0.8841], ["As", "1a", 0.2552, 0, 0.4637], ["As", "1a", 0.7744, 0, 0.6946], ["As", "1b", 0.2842, 0.5, 0.9287], ["As", "1b", 0.7914, 0.5, 0.2132]], "relaxed_in": "r²SCAN", "starting_structure": "a calculated one from the Open Quantum Materials Database"}, "values": {"sites": {"Zr1": {"Vzz_1e21_V_per_m2": -2.9, "asymmetry": 0.29, "isotope": "91Zr", "quadrupole_coupling_size_MHz": 12.3, "highest_NQR_line_MHz": 3.64}, "Zr2": {"Vzz_1e21_V_per_m2": -3.06, "asymmetry": 0.03, "isotope": "91Zr", "quadrupole_coupling_size_MHz": 13.0, "highest_NQR_line_MHz": 3.9}, "Ti": {"Vzz_1e21_V_per_m2": -3.57, "asymmetry": 0.94, "isotope": "49Ti", "quadrupole_coupling_size_MHz": 21.3, "highest_NQR_line_MHz": 4.13}, "Ni1": {"Vzz_1e21_V_per_m2": -2.18, "asymmetry": 0.14, "isotope": "61Ni", "quadrupole_coupling_size_MHz": 8.55, "highest_NQR_line_MHz": 4.29}, "Ni2": {"Vzz_1e21_V_per_m2": -1.31, "asymmetry": 0.23, "isotope": "61Ni", "quadrupole_coupling_size_MHz": 5.13, "highest_NQR_line_MHz": 2.59}, "Ni3": {"Vzz_1e21_V_per_m2": 1.3, "asymmetry": 0.02, "isotope": "61Ni", "quadrupole_coupling_size_MHz": 5.1, "highest_NQR_line_MHz": 2.55}, "Ni4": {"Vzz_1e21_V_per_m2": 4.21, "asymmetry": 0.14, "isotope": "61Ni", "quadrupole_coupling_size_MHz": 16.5, "highest_NQR_line_MHz": 8.27}, "As1": {"Vzz_1e21_V_per_m2": -0.81, "asymmetry": 0.97, "isotope": "75As", "quadrupole_coupling_size_MHz": 6.06, "highest_NQR_line_MHz": 3.47}, "As2": {"Vzz_1e21_V_per_m2": -13.5, "asymmetry": 0.41, "Vzz_axis": "at 55° to its shortest bond (to Ni)", "isotope": "75As", "quadrupole_coupling_size_MHz": 102, "highest_NQR_line_MHz": 52.2}, "As3": {"Vzz_1e21_V_per_m2": 11.7, "asymmetry": 0.03, "Vzz_axis": "towards a neighbouring Ni", "isotope": "75As", "quadrupole_coupling_size_MHz": 88.3, "highest_NQR_line_MHz": 44.2}, "As4": {"Vzz_1e21_V_per_m2": 6.07, "asymmetry": 0.58, "Vzz_axis": "towards a neighbouring Ni", "isotope": "75As", "quadrupole_coupling_size_MHz": 45.6, "highest_NQR_line_MHz": 24.1}}}, "ground_state": {"method": "r²SCAN", "program": "our DFT code", "energy_above_hull_meV_per_atom": 48, "magnetic_order": "none"}, "notes_on_the_results": {"notes": ["By Löwdin's projections, As2's p orbital along the axis of Vzz holds 1.38 electrons, and the two across it 1.27 each on average; As3's p orbital along the axis of Vzz holds 1.25 electrons, and the two across it 1.33 each on average; As4's p orbital along the axis of Vzz holds 1.31 electrons, and the two across it 1.33 each on average. These counts move charge from anions to cations, so they compare only between sites with like neighbours, and to about 0.03 electron. In our tests an imbalance of under 0.2 electron followed the gradient poorly.", "At Zr1, Zr2, Ti, Ni1, Ni2, Ni3 and Ni4, a coarser mesh of k-points may change the gradient by up to a quarter, or by 0.04 × 10²¹ V/m² where it is small.", "Where the asymmetry is near 1, Vzz's sign and axis say little."]}, "run_times": {"this_property": ["Our DFT code, r²SCAN single point with electric field gradients, 2 runs (11 atoms): 21 s (512 k-points) and 46 s (1,092 k-points) on 16 vCPUs (AMD EPYC).", "Our DFT code, r²SCAN single point (11 atoms, 512 k-points): 37 s on 16 vCPUs (AMD EPYC).", "Together these used 28 vCPU-minutes."]}}